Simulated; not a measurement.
{"material": "amorphous ErNbO₄ on Si₃Ge", "family": "amorphous insulators on silicon, germanium and other cubic channels", "design": {"channel": "Si3Ge", "host": "Nb", "guest": "Er", "share": 0.5, "nitrogen": 0}, "what": "one cell of amorphous ErNbO₄", "formula": "Er17Nb17O68", "method": "Quenched from the melt with the learned potential PET-MAD, which also gave the vibrations, and relaxed with its cell in r²SCAN (our DFT code). The gap with vibrations is from one snapshot, so its difference from the gap at rest is noisy. A gap is at Γ. It passes over one filled level for every 20 anions, and up to as many empty ones that are spread over fewer than ten atoms. The number of empty levels that are passed over is 1 in r²SCAN, 1 in HSE06, and in dielectric-dependent PBE0 1 at rest and 0 in the snapshot. So those four gaps may not all end on the same level. With no empty level passed over in each, and the same filled ones, the gaps would be 3.64, 4.68, 5.52 and 5.10 eV. Our DFT code is version 0.2.0, and VASP is version 6.6.1, in our patched build r10. PET-MAD gives forces in two ways, as the gradient of its energy and by a quicker direct prediction, which needn't agree with it. This cell was quenched with the gradient, and the glasses in the method's own check against measurements with the direct forces. The optical permittivity is from r²SCAN in VASP.", "check_against_measurements": {"summary": "This method failed its check, against internal photoemission from one group on 12 channels and photoemission from seven groups on silicon. Between channels, a change in the insulator's conduction edge over the channel's valence edge was 0.68 eV off (root mean square), where 0.5 was allowed and predicting no change gives 0.70. A change of insulator was 0.69 eV off for electrons, against 0.64, and 0.87 for holes, against 0.92. Without silica, both were about twice as far off as predicting no change. Against internal photoemission, the conduction edges of insulators other than silica lay 0.5 eV too low on silicon, on average, and 0.5 eV too high on germanium. Barriers for holes were 0.7 eV too high on average, and Al₂O₃'s and HfO₂'s on silicon 0.9 to 2.3 eV too high. Nine of the alloy channels weren't compared, SiGe among them. The channel's gap, which the barrier for electrons subtracts, is unchecked, as are the density, the permittivity and the bonds.", "properties": {}}, "known_limit": "Where our DFT code holds a lanthanide's 4f shell in the core, it uses pslibrary's PAW files with an added f projector. That projector was set by agreement with VASP, so a repeat in VASP isn't wholly independent.", "caveats": ["The learned potential treated Er as Y. DFT has Er with its 4f shell in the core, so the edges leave out any 4f levels.", "By our own rule, a cell is partly crystallised if its cations' strongest Bragg peak is over half a perfect crystal's. Glassy ones have 0.15 to 0.4 of it, and some lie between.", "The hybrid's gaps of these glasses can miss those of real films by about 2 eV either way. Silica's is 9.9 eV against a measured 8.9 (Afanas'ev and Stesmans, 2000)."], "quench_ps": 14.4, "partly_crystallised": false, "density_g_cm3": 5.975, "optical_permittivity_zz": 3.879, "gap_ev": {"r2scan": 3.699, "hse06": 4.735, "dielectric_dependent_pbe0": 5.575, "dielectric_dependent_pbe0_with_vibrations": 5.104}, "cations": {"Er": {"anions_around": 6.588, "median_bond_angstrom": 2.259}, "Nb": {"anions_around": 5.294, "median_bond_angstrom": 1.935}}, "largest_force_left_ev_angstrom": 0.026, "structure_from_learned_potential": {"lattice_angstrom": [[11.675, 0.0, 0.0], [0.0, 11.675, 0.0], [0.0, 0.0, 11.675]], "sites_fractional": [["O", 0.5702, 0.3277, 0.2298], ["Er", 0.6718, 0.2708, 0.4229], ["Er", 0.3292, 0.8414, 0.0419], ["Er", 0.8303, 0.766, 0.1727], ["O", 0.7188, 0.8433, 0.3004], ["O", 0.8487, 0.5125, 0.6948], ["O", 0.2718, 0.0105, 0.7555], ["Er", 0.536, 0.7505, 0.2433], ["Er", 0.1049, 0.0324, 0.8174], ["Nb", 0.0938, 0.766, 0.9074], ["O", 0.54, 0.0802, 0.7898], ["O", 0.8934, 0.9518, 0.1576], ["Er", 0.0647, 0.0009, 0.1154], ["Nb", 0.2871, 0.5861, 0.3317], ["O", 0.8079, 0.9907, 0.4659], ["O", 0.159, 0.9125, 0.9679], ["O", 0.9806, 0.1469, 0.5122], ["O", 0.5318, 0.7837, 0.4298], ["Nb", 0.9481, 0.3011, 0.4801], ["O", 0.311, 0.4033, 0.2862], ["Nb", 0.4222, 0.968, 0.7554], ["Er", 0.702, 0.8232, 0.495], ["O", 0.6731, 0.6864, 0.1276], ["O", 0.1456, 0.2277, 0.7826], ["O", 0.9464, 0.5901, 0.2283], ["O", 0.6143, 0.1087, 0.3446], ["O", 0.2217, 0.6901, 0.9601], ["O", 0.1635, 0.0736, 0.2517], ["O", 0.0256, 0.957, 0.6523], ["Er", 0.4575, 0.6894, 0.5707], ["O", 0.7247, 0.7821, 0.8991], ["O", 0.4507, 0.5616, 0.2359], ["Nb", 0.0896, 0.6978, 0.1968], ["O", 0.1749, 0.8396, 0.1849], ["O", 0.0057, 0.7392, 0.0657], ["O", 0.255, 0.2267, 0.5226], ["O", 0.3897, 0.5352, 0.4469], ["Er", 0.9312, 0.3963, 0.2325], ["O", 0.791, 0.8992, 0.6717], ["O", 0.4315, 0.9396, 0.9243], ["O", 0.4504, 0.8229, 0.708], ["O", 0.4204, 0.9144, 0.2056], ["Nb", 0.1395, 0.7978, 0.5946], ["O", 0.4363, 0.5452, 0.8582], ["O", 0.986, 0.6517, 0.8528], ["O", 0.9886, 0.3889, 0.8783], ["Er", 0.2663, 0.9318, 0.3323], ["O", 0.5927, 0.2039, 0.5862], ["O", 0.3744, 0.0905, 0.3553], ["Er", 0.3498, 0.5373, 0.033], ["O", 0.5433, 0.4678, 0.034], ["O", 0.4602, 0.2897, 0.4254], ["Nb", 0.4333, 0.183, 0.5551], ["O", 0.0624, 0.3574, 0.5925], ["O", 0.2159, 0.5953, 0.1665], ["O", 0.9577, 0.8992, 0.8805], ["O", 0.3298, 0.7356, 0.3263], ["O", 0.8413, 0.2548, 0.3395], ["O", 0.8462, 0.1281, 0.7083], ["Er", 0.2278, 0.2347, 0.332], ["O", 0.7794, 0.3924, 0.1218], ["O", 0.3888, 0.2648, 0.6883], ["O", 0.0151, 0.7033, 0.547], ["O", 0.1751, 0.9051, 0.4879], ["O", 0.7659, 0.5306, 0.9229], ["Nb", 0.6365, 0.3506, 0.0812], ["Nb", 0.9542, 0.6329, 0.4103], ["Nb", 0.8028, 0.8993, 0.8338], ["Nb", 0.2019, 0.31, 0.6577], ["O", 0.0519, 0.338, 0.1046], ["O", 0.2613, 0.7064, 0.5793], ["Er", 0.609, 0.6411, 0.9627], ["Nb", 0.4498, 0.4323, 0.7456], ["O", 0.6267, 0.0007, 0.1508], ["Er", 0.5693, 0.0587, 0.9824], ["O", 0.4479, 0.7038, 0.0529], ["Er", 0.7734, 0.0213, 0.2786], ["O", 0.2431, 0.3795, 0.9699], ["O", 0.737, 0.0289, 0.8915], ["Er", 0.6767, 0.1996, 0.762], ["O", 0.4562, 0.1492, 0.1167], ["O", 0.8018, 0.3298, 0.5504], ["Nb", 0.4951, 0.0641, 0.2403], ["O", 0.0595, 0.3135, 0.355], ["O", 0.0862, 0.1405, 0.9801], ["O", 0.2729, 0.4424, 0.7052], ["O", 0.5807, 0.3577, 0.7889], ["O", 0.1298, 0.6064, 0.3644], ["O", 0.9897, 0.7733, 0.3117], ["Nb", 0.4785, 0.4287, 0.3331], ["O", 0.9235, 0.4761, 0.4239], ["O", 0.6192, 0.4601, 0.4116], ["O", 0.6494, 0.2328, 0.9728], ["Nb", 0.1052, 0.3047, 0.9622], ["Nb", 0.8958, 0.5189, 0.8402], ["Er", 0.7142, 0.5318, 0.5648], ["O", 0.4291, 0.0299, 0.5872], ["O", 0.1451, 0.8085, 0.7624], ["O", 0.516, 0.5077, 0.6274], ["O", 0.8024, 0.6676, 0.4425], ["O", 0.6446, 0.6899, 0.6115], ["Nb", 0.8972, 0.0311, 0.5963]]}, "structure_after_r2scan": {"lattice_angstrom": [[11.226, -0.427, 0.101], [-0.427, 11.621, -0.488], [0.101, -0.488, 11.777]], "sites_fractional": [["O", 0.5611, 0.3419, 0.2259], ["Er", 0.6887, 0.3003, 0.3768], ["Er", 0.3364, 0.844, 0.0231], ["Er", 0.8285, 0.7728, 0.2034], ["O", 0.6846, 0.8704, 0.2964], ["O", 0.7816, 0.4407, 0.7387], ["O", 0.2725, 0.9608, 0.7253], ["Er", 0.5214, 0.7557, 0.2426], ["Er", 0.1188, 0.0242, 0.8233], ["Nb", 0.0722, 0.7578, 0.9029], ["O", 0.5695, 0.0967, 0.7742], ["O", 0.899, 0.9517, 0.185], ["Er", 0.0665, 0.9917, 0.1115], ["Nb", 0.2726, 0.5809, 0.3315], ["O", 0.7965, 0.0038, 0.4761], ["O", 0.1625, 0.9108, 0.9529], ["O", 0.9921, 0.1321, 0.512], ["O", 0.5279, 0.7545, 0.4265], ["Nb", 0.9534, 0.2762, 0.4827], ["O", 0.295, 0.409, 0.2685], ["Nb", 0.4505, 0.9733, 0.7352], ["Er", 0.6973, 0.8298, 0.4815], ["O", 0.6715, 0.6912, 0.1329], ["O", 0.1442, 0.2108, 0.7876], ["O", 0.9579, 0.6135, 0.2234], ["O", 0.6115, 0.1329, 0.3343], ["O", 0.1903, 0.6922, 0.9855], ["O", 0.1634, 0.0745, 0.2494], ["O", 0.0298, 0.9714, 0.6668], ["Er", 0.4776, 0.6727, 0.5721], ["O", 0.7229, 0.7054, 0.8491], ["O", 0.4444, 0.5664, 0.2382], ["Nb", 0.1016, 0.7054, 0.1633], ["O", 0.1923, 0.855, 0.1534], ["O", 0.9852, 0.759, 0.0652], ["O", 0.2373, 0.2131, 0.5171], ["O", 0.3737, 0.5427, 0.4498], ["Er", 0.9676, 0.4302, 0.2615], ["O", 0.792, 0.893, 0.6644], ["O", 0.4352, 0.9535, 0.9002], ["O", 0.5183, 0.8435, 0.684], ["O", 0.4218, 0.9127, 0.199], ["Nb", 0.1804, 0.8401, 0.6074], ["O", 0.4335, 0.535, 0.879], ["O", 0.9641, 0.6175, 0.8556], ["O", 0.9757, 0.3667, 0.8861], ["Er", 0.2504, 0.9288, 0.322], ["O", 0.577, 0.2439, 0.5456], ["O", 0.3759, 0.0899, 0.3618], ["Er", 0.3532, 0.5186, 0.0569], ["O", 0.5404, 0.4646, 0.0511], ["O", 0.4178, 0.3044, 0.4053], ["Nb", 0.4194, 0.1778, 0.5218], ["O", 0.0541, 0.3502, 0.6096], ["O", 0.1972, 0.5757, 0.1643], ["O", 0.9433, 0.8755, 0.8741], ["O", 0.3073, 0.7356, 0.315], ["O", 0.8575, 0.2266, 0.3415], ["O", 0.835, 0.1412, 0.7073], ["Er", 0.2325, 0.2369, 0.3329], ["O", 0.7829, 0.3996, 0.2135], ["O", 0.3778, 0.2626, 0.6705], ["O", 0.0367, 0.7409, 0.5491], ["O", 0.1936, 0.9345, 0.4933], ["O", 0.7674, 0.494, 0.9891], ["Nb", 0.669, 0.384, 0.0953], ["Nb", 0.9767, 0.6706, 0.4142], ["Nb", 0.7858, 0.8499, 0.8185], ["Nb", 0.1948, 0.296, 0.6642], ["O", 0.0351, 0.3394, 0.1108], ["O", 0.2976, 0.7454, 0.5823], ["Er", 0.6032, 0.6266, 0.9751], ["Nb", 0.4453, 0.4253, 0.7549], ["O", 0.637, 0.0311, 0.1356], ["Er", 0.584, 0.0824, 0.9668], ["O", 0.4412, 0.7028, 0.0532], ["Er", 0.7744, 0.0392, 0.2897], ["O", 0.2426, 0.3649, 0.9788], ["O", 0.7055, 0.9521, 0.9046], ["Er", 0.6807, 0.247, 0.6968], ["O", 0.4416, 0.1355, 0.102], ["O", 0.8001, 0.3248, 0.5396], ["Nb", 0.4979, 0.0675, 0.2207], ["O", 0.0681, 0.3272, 0.3742], ["O", 0.0791, 0.1295, 0.9871], ["O", 0.2659, 0.4353, 0.7232], ["O", 0.5609, 0.3417, 0.8078], ["O", 0.1134, 0.5639, 0.3783], ["O", 0.0731, 0.784, 0.3136], ["Nb", 0.4714, 0.4385, 0.3341], ["O", 0.888, 0.5267, 0.4403], ["O", 0.6119, 0.4713, 0.424], ["O", 0.6823, 0.2504, 0.0079], ["Nb", 0.0945, 0.2921, 0.972], ["Nb", 0.8731, 0.4811, 0.8651], ["Er", 0.7305, 0.5199, 0.5715], ["O", 0.4406, 0.0385, 0.5802], ["O", 0.1283, 0.7739, 0.7607], ["O", 0.5298, 0.5057, 0.6487], ["O", 0.8418, 0.7485, 0.3882], ["O", 0.6782, 0.6829, 0.5813], ["Nb", 0.8917, 0.0292, 0.6092]]}, "run_times": ["r²SCAN and HSE06 on the channel's crystal in our DFT code (8 atoms): 120 s on 16 vCPUs (Intel Xeon).", "melt and quench of the insulator on the channel with PET-MAD, 10 runs (218 atoms): 620 to 1,267 s each on 16 vCPUs (AMD EPYC, Intel Xeon).", "r²SCAN relaxation of the stack in our DFT code, 10 runs (218 atoms): 246 to 762 s each on 16 vCPUs (AMD EPYC, Intel Xeon).", "melt, quench and vibrations of the glass with PET-MAD, on its energy's gradient, 6 runs (102 atoms): 3,165 to 3,286 s each on 4 vCPUs (AMD EPYC).", "r²SCAN relaxation of the glass in our DFT code, 6 runs (102 atoms): 200 to 602 s each on 16 vCPUs (AMD EPYC).", "levels of the glass in our DFT code, once with HSE06 and twice with dielectric-dependent PBE0, 6 runs (102 atoms): 244 to 288 s each on 16 vCPUs (AMD EPYC)."]}